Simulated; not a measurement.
{"formula": "SbBO3", "space_group": "Cc", "property": "lattice thermal conductivity", "of": {"temperature_K": 600}, "method": {"name": "the phonons' Boltzmann equation by relaxation times, with three-phonon and isotope scattering, and wave-like tunnelling between branches, on forces from r²SCAN+rVV10", "program": "The DFT code and phono3py 4.13, with our own scripts for the force constants", "known_error": "In our tests near 300 K, some in PBEsol, crystals that were too anharmonic for this method or had imaginary modes came out at 0.3 to 4 times the measured value."}, "notes": ["The crystal is taken as perfectly ordered, and any mixing of its elements on one kind of site, as in a solid solution, would usually lower the conductivity, and greatly if their masses differ widely.", "Wavevectors q are in the reciprocal axes of the conventional cell.", "The values leave out spin–orbit coupling.", "The remaining notes are on the crystal's structure and ground state.", "The gap in r²SCAN+rVV10 is typically 20 to 30% too narrow, by our tests."], "caution": "Some of these results are doubtful; see the notes after them.", "values": {"conductivity_W_per_m_K": null}, "structure": {"cell": {"a": 4.904, "b": 8.783, "c": 6.389, "beta": 96.12}, "sites": [["Sb", "4a", 0, 0.1587, 0], ["B", "4a", 0.0065, 0.473, 0.8324], ["O", "4a", 0.0665, 0.3219, 0.7949], ["O", "4a", 0.1972, 0.4188, 0.2935], ["O", "4a", 0.2555, 0.0073, 0.894]], "relaxed_in": "r²SCAN+rVV10", "starting_structure": "a calculated one from the Alexandria database"}, "ground_state": {"method": "r²SCAN+rVV10", "program": "dft", "energy_above_hull_meV_per_atom": 93, "magnetic_order": "none"}, "notes_on_the_results": {"notes": ["The conductivity isn't settled, since the fitted force constants give imaginary phonons, among them a long sound wave of 2i cm⁻¹ at q = (1/11, 0, −1/9) (in the Brillouin zone of Cc), moving the atoms mostly along b, with 67% of its kinetic energy on Sb and 27% on O, which may be the fit's error or a real instability.", "With the imaginary modes simply left out, phono3py gives 1.4 W/(m K) at 600 K, as a mean over directions, with principal values from 0.78 to 1.8. That is by relaxation times and tunnelling, and without four-phonon scattering. It may be far off, and counts as no value. In our test in DFT, five real crystals with modes of up to 110i cm⁻¹ came out at 0.3 to 1.9 times their measured conductivities.", "A separate calculation of its harmonic spectrum, by frozen waves, found no imaginary mode at its own wavevectors.", "The remaining notes are on the crystal's structure and ground state.", "Another structure of this formula, one built by analogy with a form of BiBO₃, in space group P2_1/c, lies 59 meV per atom below the crystal."]}, "run_times": {"this_property": ["Drawing of randomly displaced supercells: 2 s on 4 vCPUs (AMD EPYC).", "r²SCAN+rVV10 single point, 66 runs: from 6 s to 10 s (both of those: 50 atoms, 6 k-points) on 16 vCPUs (AMD EPYC), summing to 9.1 min.", "r²SCAN+rVV10 single point, 80 runs: from 9 s (30 atoms, 2×2×2 k-mesh) to 21 s (40 atoms, 2×2×2 k-mesh) on 4 vCPUs (AMD EPYC), summing to 20 min.", "r²SCAN DFPT permittivity and Born charges with their ground state (10 atoms, 75 k-points, further k-points of its own for the field's response): 9 s on 16 vCPUs (AMD EPYC).", "phono3py, harmonic phonons, after a fit of force constants to given forces (10 atoms, 990 q-points): 1.7 min on 16 vCPUs (AMD EPYC).", "phono3py, phonon Boltzmann transport by relaxation times with three-phonon scattering, after a fit of force constants to given forces (10 atoms, 990 q-points): 5.1 min on 16 vCPUs (AMD EPYC).", "Together these used 5.6 vCPU-hours."]}}